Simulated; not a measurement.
{"formula": "Cs2LiEuCl6", "space_group": "Fm-3m", "property": "electric field gradients and quadrupole couplings", "method": {"name": "r²SCAN+rVV10", "program": "dft", "known_error": "In our tests on 74 crystals, none a known magnet or with a U, 83 quadrupole couplings lay typically 10% from the measured ones, but small ones can be far off, and in four salts with nearly degenerate d orbitals Fe's Mössbauer splittings were mostly 1.6 to 3 times too large."}, "notes": ["The gradients are for atoms at rest. Vzz is the tensor's principal value of largest size. A coupling is the size of eQVzz/h, for the isotope's tabulated quadrupole moment Q (Stone, IAEA, INDC(NDS)-0833, 2021).", "Spin–orbit coupling is left out, which can move the gradients at and beside Eu. In our tests it moved some heavy elements' by next to nothing, and Bi's in Bi₂Se₃ by over half.", "The gradients are those of the magnetic state, whose order, uneven filling of the orbitals or slight distortion can give a site a gradient or an asymmetry that the structure's symmetry forbids. Where it makes a site's atoms differ, the largest is given. An NQR line leaves out the hyperfine field of that order, which would split it.", "The remaining notes are on the crystal's structure and ground state.", "r²SCAN puts Eu's filled 4f levels too high, which narrows the gap of a compound of divalent Eu or closes it, and its volume can be 5% too small. It also binds trivalent Eu too weakly, by about 0.6 eV for each Eu atom beyond its usual error, in our test against measurement.", "Beside the open 4f shell of trivalent Ce, Eu or Yb, the gap in r²SCAN+rVV10 usually opens at the 4f levels, and was 4 to 8 times too narrow in our tests on five oxides.", "r²SCAN+rVV10 can choose the wrong magnetic order, or give one to a crystal that really has none."], "caution": "The crystal's structure or ground state is in some doubt; see the notes after the results.", "values": {"sites": {"Cs": {"Vzz_1e21_V_per_m2": -0.26, "asymmetry": 0.0, "isotope": "133Cs", "quadrupole_coupling_size_MHz": 0.022, "highest_NQR_line_MHz": 0.005}, "Li": {"Vzz_1e21_V_per_m2": 0.0}, "Eu": {"Vzz_1e21_V_per_m2": null}, "Cl": {"Vzz_1e21_V_per_m2": 4.23, "asymmetry": 0.17, "Vzz_axis": "at 12° to its shortest bond (to Li)", "isotope": "35Cl", "quadrupole_coupling_size_MHz": 8.36, "highest_NQR_line_MHz": 4.2}}}, "structure": {"cell": {"a": 10.459}, "sites": [["Cs", "8c", 0.25, 0.25, 0.25], ["Li", "4a", 0, 0, 0], ["Eu", "4b", 0.5, 0.5, 0.5], ["Cl", "24e", 0.2444, 0, 0]], "relaxed_in": "r²SCAN+rVV10", "starting_structure": "a calculated one from the Alexandria database"}, "ground_state": {"method": "r²SCAN+rVV10", "program": "dft", "energy_above_hull_meV_per_atom": 0, "magnetic_order": "ferromagnetic", "kind_of_order_is_decided_in_this_method": false}, "notes_on_the_results": {"notes": ["In 10²¹ V/m², Vzz comes out as +0.25 (asymmetry 0.00) at Eu. That isn't given as a value, since the f shell isn't half full, and this calculation can't be relied on for which of its orbitals are filled.", "By Löwdin's projections, Cl's p orbital along the axis of Vzz holds 1.79 electrons, and the two across it 1.84 each on average. These counts move charge from anions to cations, so they compare only between sites with like neighbours, and to about 0.03 electron. In our tests an imbalance of under 0.2 electron followed the gradient poorly.", "The remaining notes are on the crystal's structure and ground state.", "Its Eu has a moment of about 6 μB, which marks it as trivalent, or nearly so. The real trivalent ion has no moment in its ground state, since its orbital moment, which is left out here, cancels its spin. r²SCAN+rVV10 also puts its one empty majority-spin 4f level at or just above the Fermi level, which closes any real gap or makes it far too narrow.", "The magnetic order is undecided, since the lowest states are too close to rank with confidence.", "A distortion to a lower symmetry strains the crystal by up to 0.9%, which is averaged out in the structure that is given."]}, "run_times": {"this_property": ["r²SCAN+rVV10 single point with electric field gradients (10 atoms, 5×5×5 k-mesh, spin-polarised): 71 s on 4 vCPUs (Intel Xeon).", "r²SCAN+rVV10 single point (10 atoms, 5×5×5 k-mesh, spin-polarised): 57 s on 4 vCPUs (Intel Xeon).", "Together these used 8.5 vCPU-minutes."]}}